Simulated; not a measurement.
{"material": "amorphous SiO₂/largely crystalline HfO₂ with an oxide layer of 75% Sr and 25% V", "family": "dipole layers between amorphous silica and largely crystalline hafnia", "design": {"dopant": "V", "codopant": "Sr", "share": 75}, "added_cations_1e14_per_cm2": {"Sr": 5.44, "V": 1.81}, "method": "Learned potentials made this structure. NEP89 quenched the two films, and PET-MAD relaxed them, and then, with every mass set to 25 u, melted the middle of the stack at 5000 K, held it at 3200 K for 4.5 ps, cooled it to 1400 K in 9 ps and then to 100 K, and relaxed it. r²SCAN at 500 eV (PAW, Γ point, dipole correction) then relaxed it for up to 12 steps, towards 0.12 eV/Å. Atoms tagged 0 stayed where the potentials put them, and those tagged 2 moved as one body. The undoped stacks' and crystalline oxides' values were calculated beforehand in the DFT code, with the same PAW files. A threshold shift is the vacuum step of a blank, which is the same stack with a layer of HfO₂, less this stack's.", "check_against_measurements": "This method missed its check: for six elements, differences between mean shifts were 0.32 V off, where 0.25 was allowed and predicting no change gives 0.44. That supports a large change's direction, and not its size. The other quantities are unchecked. Measured with Sr alone, in other stacks: the most negative of five caps of unknown dose (Kirsch et al., Applied Physics Letters, 2008), whose shifts were 0.25 to 0.6 V in size (Sivasubramani et al., VLSI Symposium 2007). No measured shift was compared for V.", "limits": "There is no silicon channel, gate metal or fixed charge, and the layer was put at the interface by hand. The potentials have no explicit long-range electrostatics. PET-MAD's energies favour large dipoles more than r²SCAN's do, so it probably exaggerates differences between layers. The slab's free faces can set its gap. The melt's height is fixed by an assumed volume for each oxide, which the added thickness mostly repeats.", "note": "This is one small glass. Its step scatters from glass to glass by 0.6 to 1.2 V, depending on the layer, so only the mean of many is a prediction. A state's shares are as the DFT code divides it among the atoms, and another division would give other shares.", "zero_of_the_shifts": "The blank only adds HfO₂ to HfO₂, which should shift nothing, yet its vacuum step lies 0.26 ± 0.05 V from that of the stack with no layer, for an unknown cause. So the zero of these shifts is unsure by about that much, and those from the blank were mostly more negative than the measured ones.", "threshold_shift_of_all_cells_V": {"mean": -0.966, "standard_error": 0.083, "cells": 128, "mean_from_the_stack_with_no_layer": -0.702}, "r2SCAN": {"vacuum_step_hafnia_less_silica_eV": -0.107, "slab_gap_eV": 2.328, "highest_filled_state_shares": {"O": 0.94, "Si": 0.0, "Hf": 0.04, "Sr": 0.01, "V": 0.0}, "lowest_empty_state_shares": {"O": 0.3, "Si": 0.01, "Hf": 0.02, "Sr": 0.01, "V": 0.67}, "threshold_shift_V": -1.67, "largest_force_left_eV_per_angstrom": 0.105, "dopants": {"Sr": {"effective_coordination_number": 4.83, "oxygen_bond_angstrom": 2.481, "share_of_its_oxygens_on_Si": 0.38, "share_of_its_oxygens_on_Hf": 0.67}, "V": {"effective_coordination_number": 3.67, "oxygen_bond_angstrom": 1.694, "share_of_its_oxygens_on_Si": 0.25, "share_of_its_oxygens_on_Hf": 0.5}}, "Si_O_Si_bridges": 41, "oxygens_on_one_Si": 14, "O_O_bonds": 0}, "structure_from_the_learned_potentials": {"cell_angstrom": [10.5, 10.5, 30.0], "elements": "O O Si O Si Si Si O O O O Si O O O O O O O Si O Si O Si O Si Si O O Si O Si O O O O O Si O O Si O Si Si O O Si O O O O Si Si O O O Si O Si O O O O O O O O Si O Si Si O O O O O Hf O O Hf Hf Hf O O Hf O O O O O Hf O O Hf Hf Hf Hf O O O O O Hf O Hf O O O Hf O O O O O O O Hf Hf Hf Hf Hf O Hf Hf O O O O O O Hf O O Hf O O O Hf O O Hf O O O Sr O Sr Sr V O Sr V O Sr O O O O O O Sr O O", "tags": "1010111001001001011010101001001001000011101110100000010011100111011000101121211111112112222112121211112112212112222211111121211111112111122111111111111111111111111", "positions_angstrom": [[3.515, 1.509, 10.197], [4.858, 1.587, 7.776], [5.207, 7.188, 9.504], [4.294, 5.002, 6.855], [10.365, 1.14, 10.881], [2.997, 0.613, 11.433], [0.027, 7.364, 16.926], [9.667, 4.363, 6.259], [8.791, 8.791, 8.402], [1.387, 0.435, 11.15], [9.619, 6.216, 7.922], [8.195, 3.984, 6.88], [5.01, 6.667, 11.063], [8.882, 0.385, 5.308], [7.023, 5.058, 6.524], [10.356, 2.584, 10.058], [2.601, 3.229, 6.043], [7.029, 9.651, 16.43], [7.868, 2.626, 10.79], [2.325, 1.642, 6.144], [7.602, 6.821, 11.058], [7.65, 1.052, 6.154], [5.853, 8.69, 9.735], [9.894, 7.629, 8.659], [6.221, 0.612, 11.018], [5.708, 5.776, 7.112], [1.197, 8.036, 6.383], [9.242, 0.486, 15.705], [0.794, 8.129, 7.98], [0.125, 5.529, 6.829], [9.323, 4.83, 10.749], [8.999, 10.402, 8.408], [2.305, 1.253, 7.747], [1.235, 1.2, 14.441], [0.942, 1.291, 5.401], [7.701, 0.554, 7.706], [5.988, 5.991, 8.699], [3.509, 1.893, 8.654], [5.491, 3.827, 14.487], [6.958, 1.922, 13.23], [6.324, 7.211, 11.936], [0.524, 9.231, 5.53], [8.569, 9.524, 15.974], [5.526, 9.675, 11.015], [3.379, 1.159, 12.935], [8.339, 3.732, 8.477], [2.624, 1.929, 14.297], [3.242, 3.494, 8.663], [4.696, 9.592, 7.22], [5.389, 7.23, 6.45], [7.774, 2.646, 6.101], [4.857, 0.524, 6.518], [4.173, 8.086, 7.127], [9.497, 6.485, 12.814], [3.883, 7.493, 8.621], [3.593, 0.827, 5.535], [8.954, 3.459, 9.96], [8.57, 8.579, 14.595], [9.158, 6.361, 11.244], [1.544, 5.079, 7.489], [6.196, 0.616, 5.62], [9.785, 1.264, 12.344], [3.908, 9.755, 11.268], [10.028, 7.33, 10.262], [0.556, 6.672, 5.762], [9.423, 0.2, 9.938], [5.405, 3.178, 11.48], [10.387, 0.167, 5.888], [2.803, 8.039, 6.267], [2.924, 4.26, 7.258], [6.554, 2.129, 11.592], [10.269, 0.291, 7.498], [5.019, 2.73, 21.402], [8.461, 1.042, 21.911], [6.056, 4.469, 22.868], [1.926, 9.887, 18.469], [1.781, 6.215, 23.845], [5.086, 6.231, 21.231], [0.399, 4.548, 20.133], [1.811, 6.137, 19.931], [9.244, 2.271, 16.953], [3.249, 0.9, 17.817], [3.152, 1.119, 19.999], [8.419, 7.976, 21.826], [9.466, 0.966, 23.623], [8.515, 4.264, 21.866], [0.552, 1.002, 20.68], [6.054, 0.968, 22.876], [8.252, 2.716, 23.97], [3.111, 7.967, 23.807], [6.944, 6.221, 22.25], [10.429, 3.322, 15.983], [10.402, 6.703, 18.437], [1.781, 9.712, 23.849], [4.015, 7.971, 21.912], [6.944, 2.717, 22.251], [1.599, 2.682, 19.994], [8.25, 6.21, 23.966], [4.999, 8.384, 18.296], [5.122, 3.95, 17.89], [9.818, 9.576, 19.614], [3.99, 5.932, 15.017], [9.468, 4.467, 23.61], [2.941, 8.06, 20.047], [6.444, 2.641, 18.22], [3.107, 0.964, 23.796], [0.03, 2.708, 22.907], [0.546, 7.686, 20.701], [6.944, 9.718, 22.254], [7.878, 5.957, 20.209], [2.596, 6.226, 21.964], [8.25, 9.712, 23.976], [0.029, 6.214, 22.91], [0.028, 9.712, 22.918], [6.054, 7.968, 22.877], [0.741, 4.462, 24.683], [4.001, 4.444, 21.925], [4.028, 0.993, 21.907], [6.523, 9.659, 18.414], [8.93, 4.208, 19.795], [8.446, 6.502, 14.592], [9.973, 2.444, 18.952], [9.466, 7.967, 23.619], [9.121, 7.679, 19.842], [3.109, 4.468, 23.795], [9.885, 6.326, 15.835], [7.417, 2.735, 20.153], [2.52, 9.727, 22.006], [7.265, 10.082, 20.291], [7.963, 0.932, 18.205], [3.026, 8.297, 17.796], [4.957, 9.706, 21.439], [0.741, 0.967, 24.692], [9.018, 0.85, 19.964], [7.626, 8.017, 18.606], [2.828, 6.251, 18.204], [2.956, 4.392, 20.171], [1.78, 2.713, 23.843], [0.74, 7.961, 24.69], [3.589, 9.837, 16.585], [1.3, 9.583, 20.35], [2.083, 2.515, 18.067], [5.27, 0.952, 18.106], [2.525, 2.705, 21.99], [4.083, 4.605, 12.588], [6.347, 6.384, 13.321], [2.9, 4.284, 16.589], [0.042, 9.952, 13.709], [5.382, 6.81, 14.865], [7.162, 2.397, 16.078], [5.289, 0.179, 15.032], [6.962, 3.173, 14.515], [3.546, 1.849, 15.651], [10.433, 3.262, 13.659], [9.596, 8.709, 16.935], [6.177, 8.793, 12.24], [8.114, 3.906, 17.935], [2.41, 3.482, 13.856], [6.752, 6.52, 15.906], [8.154, 4.392, 14.252], [5.921, 6.17, 18.543], [4.953, 8.354, 14.672], [1.503, 7.77, 16.486]]}, "structure_after_r2SCAN": {"cell_angstrom": [10.5, 10.5, 30.0], "elements": "O O Si O Si Si Si O O O O Si O O O O O O O Si O Si O Si O Si Si O O Si O Si O O O O O Si O O Si O Si Si O O Si O O O O Si Si O O O Si O Si O O O O O O O O Si O Si Si O O O O O Hf O O Hf Hf Hf O O Hf O O O O O Hf O O Hf Hf Hf Hf O O O O O Hf O Hf O O O Hf O O O O O O O Hf Hf Hf Hf Hf O Hf Hf O O O O O O Hf O O Hf O O O Hf O O Hf O O O Sr O Sr Sr V O Sr V O Sr O O O O O O Sr O O", "tags": "1010111001001001011010101001001001000011101110100000010011100111011000101121211111112112222112121211112112212112222211111121211111112111122111111111111111111111111", "positions_angstrom": [[3.481, 1.475, 10.177], [4.858, 1.587, 7.776], [5.2, 7.173, 9.506], [4.294, 5.002, 6.855], [10.325, 1.118, 10.891], [2.951, 0.55, 11.386], [-0.115, 7.041, 16.854], [9.667, 4.363, 6.259], [8.791, 8.791, 8.402], [1.342, 0.41, 11.094], [9.619, 6.216, 7.922], [8.195, 3.984, 6.88], [4.959, 6.648, 11.045], [8.882, 0.385, 5.308], [7.023, 5.058, 6.524], [10.312, 2.575, 10.094], [2.601, 3.229, 6.043], [6.935, 9.357, 16.345], [7.798, 2.59, 10.756], [2.325, 1.642, 6.144], [7.553, 6.838, 11.088], [7.65, 1.052, 6.154], [5.856, 8.661, 9.718], [9.894, 7.629, 8.659], [6.148, 0.574, 10.938], [5.708, 5.776, 7.112], [1.197, 8.036, 6.383], [9.166, 0.206, 15.66], [0.794, 8.129, 7.98], [0.125, 5.529, 6.829], [9.242, 4.823, 10.704], [8.999, 10.402, 8.408], [2.305, 1.253, 7.747], [1.166, 1.049, 14.327], [0.942, 1.291, 5.401], [7.701, 0.554, 7.706], [5.988, 5.991, 8.699], [3.509, 1.893, 8.654], [5.393, 3.658, 14.451], [6.86, 1.792, 13.15], [6.248, 7.172, 11.958], [0.524, 9.231, 5.53], [8.475, 9.25, 15.901], [5.477, 9.633, 10.992], [3.345, 1.072, 12.88], [8.339, 3.732, 8.477], [2.558, 1.778, 14.243], [3.242, 3.494, 8.663], [4.696, 9.592, 7.22], [5.389, 7.23, 6.45], [7.774, 2.646, 6.101], [4.857, 0.524, 6.518], [4.173, 8.086, 7.127], [9.464, 6.368, 12.793], [3.883, 7.493, 8.621], [3.593, 0.827, 5.535], [8.903, 3.43, 9.969], [8.487, 8.359, 14.497], [9.099, 6.336, 11.235], [1.544, 5.079, 7.489], [6.196, 0.616, 5.62], [9.726, 1.196, 12.343], [3.848, 9.688, 11.185], [9.991, 7.313, 10.263], [0.556, 6.672, 5.762], [9.39, 0.192, 9.933], [5.332, 3.141, 11.433], [10.387, 0.167, 5.888], [2.803, 8.039, 6.267], [2.924, 4.26, 7.258], [6.472, 2.08, 11.541], [10.269, 0.291, 7.498], [4.832, 2.344, 21.317], [8.264, 0.657, 21.833], [5.858, 4.08, 22.787], [1.739, 9.543, 18.413], [1.584, 5.826, 23.763], [4.901, 5.848, 21.136], [0.213, 4.206, 20.064], [1.646, 5.774, 19.856], [9.127, 1.966, 16.926], [3.068, 0.573, 17.784], [2.999, 0.763, 19.91], [8.214, 7.601, 21.743], [9.269, 0.577, 23.541], [8.307, 3.884, 21.789], [0.379, 0.622, 20.615], [5.857, 0.579, 22.794], [8.055, 2.327, 23.888], [2.913, 7.578, 23.725], [6.746, 5.832, 22.168], [10.304, 3.048, 15.99], [10.251, 6.375, 18.353], [1.584, 9.323, 23.767], [3.826, 7.588, 21.846], [6.747, 2.328, 22.169], [1.413, 2.327, 19.926], [8.053, 5.822, 23.884], [4.845, 8.049, 18.1], [4.976, 3.593, 17.85], [9.635, 9.198, 19.558], [3.905, 5.751, 15.069], [9.27, 4.078, 23.528], [2.763, 7.706, 19.952], [6.29, 2.279, 18.154], [2.909, 0.575, 23.714], [-0.168, 2.319, 22.825], [0.363, 7.301, 20.647], [6.747, 9.329, 22.172], [7.692, 5.59, 20.133], [2.417, 5.847, 21.883], [8.052, 9.323, 23.894], [-0.169, 5.825, 22.828], [-0.169, 9.323, 22.836], [5.856, 7.579, 22.795], [0.544, 4.072, 24.601], [3.811, 4.054, 21.85], [3.845, 0.605, 21.843], [6.382, 9.302, 18.317], [8.75, 3.846, 19.746], [8.324, 6.299, 14.537], [9.818, 2.094, 18.924], [9.269, 7.578, 23.537], [8.947, 7.309, 19.772], [2.911, 4.079, 23.713], [9.749, 6.009, 15.757], [7.233, 2.351, 20.074], [2.345, 9.341, 21.931], [7.08, 9.715, 20.203], [7.826, 0.581, 18.122], [2.85, 7.972, 17.717], [4.772, 9.317, 21.347], [0.543, 0.578, 24.61], [8.848, 0.477, 19.903], [7.466, 7.658, 18.513], [2.686, 5.916, 18.142], [2.764, 4.012, 20.086], [1.582, 2.324, 23.761], [0.542, 7.572, 24.608], [3.357, 9.556, 16.499], [1.113, 9.201, 20.29], [1.885, 2.167, 17.991], [5.13, 0.595, 17.956], [2.344, 2.318, 21.911], [3.982, 4.523, 12.608], [6.23, 6.268, 13.291], [2.773, 3.993, 16.582], [-0.068, 9.8, 13.655], [5.273, 6.658, 14.871], [7.042, 2.116, 15.984], [5.162, -0.024, 15.09], [6.856, 2.985, 14.475], [3.452, 1.642, 15.595], [10.376, 3.153, 13.695], [9.46, 8.392, 16.864], [6.089, 8.759, 12.243], [7.957, 3.555, 17.883], [2.34, 3.35, 13.858], [6.674, 6.346, 15.859], [8.044, 4.205, 14.18], [5.736, 5.831, 18.488], [4.815, 8.18, 14.587], [1.361, 7.431, 16.398]]}, "run_times": ["melt and quench of 2 cells with the learned potential PET-MAD, 64 runs (163 atoms): 2,560 to 5,248 s each on 4 vCPUs (AMD EPYC, Intel Xeon).", "r²SCAN relaxation, 128 runs (163 atoms): 107 to 1,574 s each on 16 vCPUs (AMD EPYC, Intel Xeon).", "HSE06 single point, 4 runs (163 atoms): 439 to 1,027 s each on 16 vCPUs (AMD EPYC, Intel Xeon)."]}